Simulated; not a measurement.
{"formula": "MgAg5", "space_group": "R32", "property": "plasma frequency and Fermi velocity", "method": {"name": "r²SCAN", "program": "The DFT code and BoltzTraP2 26.3.1", "known_error": "In our tests on 28 metals, its plasma frequencies missed the measured ones by 13% in the median and were mostly too high, most of all in the magnets Fe and FeSn, at 1.7 and 2.6 times the measured."}, "notes": ["BoltzTraP2 interpolated the bands from 580 irreducible k-points. The sums over the Fermi surface are at 300 K, without spin–orbit coupling. The plasma frequency is Drude's, unscreened. All electrons are taken to have one mean free path λ, which isn't calculated. Correlations that make electrons heavier are left out."], "values": {"plasma_frequency_eV": 7.94, "rms_fermi_velocity_1e5_m_per_s": 12.4, "resistivity_times_mean_free_path_1e-16_ohm_m2": 10.2, "lowest_plasma_frequency_eV": 7.73, "highest_plasma_frequency_eV": 8.34, "resistivity_times_mean_free_path_along_best_axis_1e-16_ohm_m2": 9.59, "resistivity_times_mean_free_path_along_worst_axis_1e-16_ohm_m2": 10.5}, "structure": {"cell": {"a": 5.031, "c": 14.3}, "sites": [["Mg", "3a", 0, 0, 0], ["Ag", "6c", 0, 0, 0.3324], ["Ag", "9e", 0.6682, 0, 0.5]], "relaxed_in": "r²SCAN", "starting_structure": "a calculated one from the Materials Project"}, "ground_state": {"method": "r²SCAN", "program": "dft", "energy_above_hull_meV_per_atom": 10, "magnetic_order": "none"}, "notes_on_the_results": {"notes": ["The plasma frequency is 7.73 eV in the ab plane and 8.34 along c, with a root mean square of 7.94. On their own k-mesh, these sums have 0.27 states per eV and atom at the Fermi level.", "The resistivity times λ is 10.5 × 10⁻¹⁶ Ω m² in the ab plane and 9.59 along c, with a harmonic mean of 10.2."]}, "run_times": {"this_property": ["r²SCAN single point with band energies, 4 runs (6 atoms, 448 k-points): from 13 s (bands at 85 k-points) to 26 s (bands at 320 k-points) on 4 vCPUs (AMD EPYC), summing to 80 s.", "r²SCAN single point with band energies (6 atoms, 448 k-points, bands at 580 k-points): 24 s on 16 vCPUs (AMD EPYC).", "BoltzTraP2, band interpolation and Boltzmann transport, 3 runs (6 atoms, 4 bands): from 10 s (85 irreducible k-points) to 15 s (580 irreducible k-points) on 4 vCPUs (AMD EPYC), summing to 40 s.", "Together these used 14 vCPU-minutes."]}}